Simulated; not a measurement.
{"formula": "LaTi2O5", "space_group": "Pmmn", "property": "surface energy and work function", "of": {"face": "(0 1 0)", "termination": "O, with Ti at 0.13 Å beneath it as cut"}, "method": {"name": "r²SCAN on a slab", "program": "dft", "known_error": "In our r²SCAN tests on four faces of Fe and Ni, work functions were 0.25 to 1.0 eV too low, and Fe's mean surface energy matched measurement; other magnets' are untested."}, "notes": ["The slab was started in the crystal's magnetic order, and no other was tried at the face.", "The surface stress is rough: in our test on one face of a metal, it went from 0.8 to 1.9 N/m with the mesh and the thickness.", "The cut breaks 10.8 Ti–O (2.03 Å) bonds per nm², for the two new faces together.", "The slab's atoms weren't shaken in DFT, so any distortion that orders the orbitals at the face may have been missed. In our tests with a U on six faces whose ions have a choice of orbitals, shaking lowered two surface energies, by 12 and 23%.", "The slab is bare and stoichiometric. A learned potential (PET-OMat) chose its cut and starting positions, from which r²SCAN relaxed it. A reconstruction may have been missed, and no other thickness was tried.", "The remaining notes are on the crystal's structure and ground state.", "r²SCAN can choose the wrong magnetic order, or give one to a crystal that really has none."], "caution": "Some of these results are doubtful; see the notes after them.", "structure": {"origin_choice": 2, "cell": {"a": 3.756, "b": 11.685, "c": 4.913}, "sites": [["La", "2a", 0.25, 0.25, 0.126], ["Ti", "4e", 0.25, 0.5918, 0.4059], ["O", "2b", 0.25, 0.75, 0.5516], ["O", "4e", 0.25, 0.0808, 0.4601], ["O", "4e", 0.25, 0.625, 0.0566]], "relaxed_in": "r²SCAN", "starting_structure": "a calculated one from the Alexandria database", "slab": {"atoms": 32, "thickness_A": 11.7, "surface_cell": {"a": 6.17, "b": 6.2, "gamma": 74.8}}}, "values": {"surface_energy_J_per_m2": 0.95, "work_function_eV": null, "tensile_surface_stress_averaged_over_directions_N_per_m": 1.9, "outer_atoms_move_out_from_slab_middle_A": {"O": 0.03}}, "ground_state": {"method": "r²SCAN", "program": "dft", "energy_above_hull_meV_per_atom": 62, "magnetic_order": "antiferromagnetic"}, "notes_on_the_results": {"notes": ["Those differ slightly, which adds to the error of any difference between the runs, and can by itself fail a check.", "The crystal has next to no gap, but the slab has one of 0.27 eV, and its Fermi level is taken at the middle of that. So its levels are unreliable, and aren't given as values.", "In r²SCAN+U (U = 1.4 eV on Ti) the crystal is a metal. Here it's relaxed and cut without the U, which our slabs keep only for closed shells, or for magnets with a clear gap. The slab's d or f electrons may still have settled in other orbitals than the crystal's, which isn't checked directly.", "The remaining notes are on the crystal's structure and ground state.", "The crystal lies 62 meV per atom above another structure of this formula, one built by analogy with a form of LaMn₂O₅, in space group Pbam.", "In its magnetic order, a distortion strains the crystal by up to 0.2% and shifts atoms by up to 0.03 Å, which is averaged out in the structure that is given.", "In r²SCAN, a gap as narrow as this crystal's is often half the real one, or less."]}, "run_times": {"this_property": ["The learned potential PET-OMat, first guess at the structure, which DFT may not use (32 atoms): 15 s on 4 vCPUs (AMD EPYC).", "The learned potential PET-OMat, screening and relaxations of candidate slabs, 4 runs: from 3.7 min (at most 96 atoms, 1 face) to 7.2 min (at most 172 atoms, 4 faces) on 16 vCPUs (AMD EPYC), summing to 20 min.", "r²SCAN relaxation in a fixed cell, 2 runs (spin-polarised, cell with vacuum): 4.7 min (32 atoms, 36 k-points, 17 steps) and 24 min (96 atoms, 15 k-points, 27 steps) on 16 vCPUs (AMD EPYC).", "r²SCAN single point, 6 runs (spin-polarised): from 86 s (32 atoms, 486 k-points) to 12 min (96 atoms, 32 k-points, cell with vacuum) on 16 vCPUs (AMD EPYC), summing to 28 min.", "r²SCAN single point with band energies (32 atoms, 81 k-points, bands at 20 k-points, spin-polarised, cell with vacuum): 2.2 min on 16 vCPUs (AMD EPYC).", "r²SCAN relaxation in a fixed cell, with its SCF unconverged (96 atoms, 15 k-points, spin-polarised, cell with vacuum): 52 min on 16 vCPUs (AMD EPYC).", "r²SCAN relaxation in a fixed cell (96 atoms, 15 k-points, spin-polarised, cell with vacuum, 12 steps): 3.6 h on 32 vCPUs (AMD EPYC).", "Together these used 151 vCPU-hours.", "These runs were for 3 cuts of its faces together."]}}